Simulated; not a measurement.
{"property": "hyperfine couplings of a paramagnetic defect, as ESR and ENDOR would see them", "host": "α-quartz SiO₂", "formula": "SiO2", "defect": "N on a site of O next to an interstitial Li", "symbol": "N_O–Li_i", "charge": -1, "spin_S": "1/2", "method": "Every coupling is calculated by DFT, and not measured, in the plane-wave PAW program VASP 6.6.1 (a patched build), with the tensors as in Szász, Hornos, Marsman and Gali (Phys. Rev. B 88, 075202). Each is under its method's name: the screened hybrid HSE06; DD-PBE0, an unscreened hybrid with a share of 1/ε∞ = 0.417 of exact exchange (with ε∞ from r²SCAN in our DFT code); the meta-GGA r²SCAN; or the GGA PBEsol. With less exact exchange a trapped carrier tends to spread further. The cell has 144 sites, on r²SCAN's lattice from our DFT code, with the Γ point alone, a cutoff of 435 eV and the PAW files Li_sv_GW, N, O and Si_GW. The starting structure and the spin came from an earlier search over sites, shapes and spins, in r²SCAN and HSE06 in our DFT code. HSE06 relaxed it at that spin, aiming at forces under 0.05 eV/Å. Each method was then made self-consistent at that one structure and spin, from HSE06's orbitals. The contact term includes VASP's perturbative term for the core's polarisation at N and O, which VASP finds with a GGA's potential in every method. It leaves out the frozen core's polarisation at Si. The calculation is scalar-relativistic, with no spin–orbit coupling, and so has no g shift and no orbital term. It has no vibrations either. Nuclear spins, moments and abundances are from EasySpin's table, after Stone (IAEA INDC(NDS)-0658 and 0650).", "lab_check": "For nuclei other than transition-metal guests' own, the method passed its check against 73 measured couplings of 45 centres: HSE06's median error in a coupling's size was 7%, with 65 within 30%. DD-PBE0's was 7%, r²SCAN's 10% and PBEsol's 19%. HSE06's median error in 16 measured quadrupole couplings' sizes was 8%, and 58 of 71 centres had the point group of their source's model. Signs weren't checked, and many of the measured values were read from abstracts or from others' tables. Another 8 measured centres have no finished calculation.", "known_error": "In tests in HSE06 on a few centres, the largest coupling of the atom with the most spin changed by up to 7% in a cell twice as large (5 centres, in SiC, AlN, Si₃N₄ and HfO₂), by up to 3% with a higher cutoff and finer grids (9 centres), and by under 1% when relaxed further (10). In the first two of those tests, weaker couplings changed by up to 11% and 6%. All of those were at the Γ point. For five more centres in smaller cells of InGaZnO₄, In₂O₃ and ZnO, three of them at a mean-value point, the higher cutoff and finer grids changed none by over 4%. In narrower gaps the spin reaches further, and the errors are larger: for Se⁺ in Si, in PBEsol, 512 sites on a mesh changed the nearest Si's coupling by about 20%, and a weaker one by over a factor of two. Each PAW file was tested on a few small radicals or free ions, against all-electron X2C in PySCF in the same functional, with the coupling's operator by our own code. Each isotope below has VASP's error in a for the worst test with s-like spin, and for the worst with pure p or d spin, whose a comes from polarisation alone, where there was such a test. Those errors are percentages of the all-electron HSE06 value, and a positive one lies on the side away from zero. With p or d spin, much of r²SCAN's and PBEsol's difference from HSE06 in a is this error in the core's treatment, so b and the atoms' spins compare the functionals more fairly. The field gradients weren't tested in that way. Quadrupole couplings of B, Zn, Ga, Ge and In may be somewhat off. Searching 61 defects again, with three times the random moves, found a lower state at 7 of their 183 stable charges (4%).", "definitions": "Couplings are for H = S·A·I, with the state's whole spin S, and include the sign of the isotope's magnetic moment. The isotropic part a is the contact term. The axial part b is half of the dipolar principal value of largest size, so an axial tensor has a + 2b along its axis and a − b across it. At g = 2, 28.0 MHz splits a line by 1 mT. Vzz is the electric field gradient's principal value of largest size, and η is |Vxx − Vyy|/|Vzz|. In the methods other than HSE06, b and Vzz are from the principal values whose axes lie nearest to HSE06's. An atom's spin is the net spin, in electrons, of all the space that is nearer to it than to any other atom, so a vacancy's is shared among its neighbours. The parts by angular momentum are those within its PAW sphere, which misses much of a diffuse orbital and can take in some of a neighbour's. Places are in Å from the defect's middle. They and the axes are in the Cartesian frame of the primitive cell below. A small v is a vacancy.", "notes": ["In the search this charge was never the lowest, at any Fermi level in the gap, so it would be seen only out of equilibrium, as after light or irradiation.", "The quadrupole coupling of Li may be somewhat too large. "], "structure_in_HSE06": {"in_words": "One Li lies between the sites, with 3 O at 1.85 to 2.10 Å, 1 N at 1.89 Å and 1 Si at 2.51 Å. One N lies on a 2-fold site of O, with 2 Si at 1.62 to 1.63 Å and 1 Li at 1.89 Å. Those two atoms are 1.89 Å apart.", "atoms_as_element_x_y_z_spin": ["Li -0.75 -0.55 -0.19 0.00", "N 0.75 0.55 0.19 0.00", "Si 1.75 -0.56 -0.44 0.00", "Si 0.70 1.66 1.38 0.00", "O -2.04 0.09 -1.35 0.12", "O -2.30 -1.36 0.54 0.01", "O 0.75 -1.75 -1.04 0.00", "Si -3.39 -0.77 -0.68 0.50"]}, "spin_on_all_atoms_by_element": {"HSE06": {"Li": 0.0, "N": 0.0, "O": 0.45, "Si": 0.55}, "DD-PBE0": {"Li": 0.0, "N": 0.0, "O": 0.44, "Si": 0.56}, "r²SCAN": {"Li": 0.01, "N": 0.0, "O": 0.45, "Si": 0.54}, "PBEsol": {"Li": 0.01, "N": 0.0, "O": 0.48, "Si": 0.51}}, "isotopes": {"⁷Li": {"I": "3/2", "γ/2π_MHz/T": 16.548, "Q_barn": -0.04, "natural_abundance_percent": 92.41, "tests_on_radicals": {"with s-like spin": {"all_electron_a_in_HSE06_MHz": 385, "VASP's_error_percent": {"HSE06": -5, "r²SCAN": -7, "PBEsol": -4}}}}, "¹⁴N": {"I": "1", "γ/2π_MHz/T": 3.078, "Q_barn": 0.02044, "natural_abundance_percent": 99.632, "tests_on_radicals": {"with s-like spin": {"all_electron_a_in_HSE06_MHz": 127, "VASP's_error_percent": {"HSE06": 2, "r²SCAN": 13, "PBEsol": 5}}, "with pure p spin": {"all_electron_a_in_HSE06_MHz": 26.2, "VASP's_error_percent": {"HSE06": 6, "r²SCAN": 67, "PBEsol": 22}}, "VASP's_error_in_b_in_HSE06_percent": 3}}, "²⁹Si": {"I": "1/2", "γ/2π_MHz/T": -8.465, "natural_abundance_percent": 4.6832, "tests_on_radicals": {"with s-like spin": {"all_electron_a_in_HSE06_MHz": -416, "VASP's_error_percent": {"HSE06": 1, "r²SCAN": -5, "PBEsol": 2}}, "with pure p spin": {"all_electron_a_in_HSE06_MHz": -145, "VASP's_error_percent": {"HSE06": 3, "r²SCAN": -15, "PBEsol": 8}}, "VASP's_error_in_b_in_HSE06_percent": -1}}, "¹⁷O": {"I": "5/2", "γ/2π_MHz/T": -5.774, "Q_barn": -0.0256, "natural_abundance_percent": 0.038, "tests_on_radicals": {"with s-like spin": {"all_electron_a_in_HSE06_MHz": -275, "VASP's_error_percent": {"HSE06": 3, "r²SCAN": 15, "PBEsol": 6}}, "with pure p spin": {"all_electron_a_in_HSE06_MHz": -58.8, "VASP's_error_percent": {"HSE06": 5, "r²SCAN": 69, "PBEsol": 19}}, "VASP's_error_in_b_in_HSE06_percent": 2}}}, "about_the_shells": "No symmetry was imposed on the runs. The approximate point group has those of the crystal's operations that keep the nearby atoms within 0.07 Å (0.2 Å in a flexible network, if its bonds match), and the main spins and their couplings within 15%, in HSE06 or on a mesh if one was run. Spins and tensors are averaged over it, since the supercell and its k-point often have less symmetry than the defect. Where they split like nuclei by more than that, the group found is too low. A shell is the nuclei of one element that lie about as far from the defect's middle and whose principal values match within about 5% of the largest, by symmetry or by chance. Its values are their mean, and its place, neighbours and axis are those of one of them. Only the defect's own atoms, those with the most spin and the most strongly coupled are given, and none that lies nearly as close to the defect's image in the next cell. The values are for one frozen structure, whose spin can be gathered on fewer atoms than ESR finds. A real centre that hops or tunnels between like distortions shows their average, and one on another of the host's sites may differ.", "approximate_point_group": "C1", "shells": [{"nucleus": "⁷Li", "count": 1, "role": "the defect's own", "place_Å": "-0.75 -0.55 -0.19", "from_the_nearest_atom_with_the_most_spin_Å": 2.7, "neighbours": "3 O at 1.85 to 2.10 Å, 1 N at 1.89 Å and 1 Si at 2.51 Å", "spin_on_each_atom": {"HSE06": 0.004, "DD-PBE0": 0.004, "r²SCAN": 0.005, "PBEsol": 0.005}, "isotropic_a_MHz": {"HSE06": 1.8, "DD-PBE0": 1.48, "PBEsol": 2.66}, "axial_b_MHz": {"HSE06": 0.83, "DD-PBE0": 0.85, "r²SCAN": 0.83, "PBEsol": 0.76}, "principal_values_in_HSE06_MHz": [3.46, 1.23, 0.7], "axis_of_b_in_HSE06": "0.84 -0.10 0.54", "quadrupole_coupling_eQVzz/h_MHz": {"HSE06": 0.27, "DD-PBE0": 0.27, "r²SCAN": 0.27, "PBEsol": 0.26}, "η_in_HSE06": 0.48}, {"nucleus": "¹⁴N", "count": 1, "role": "the defect's own", "place_Å": "0.75 0.55 0.19", "from_the_nearest_atom_with_the_most_spin_Å": 4.43, "neighbours": "2 Si at 1.62 to 1.63 Å and 1 Li at 1.89 Å", "spin_on_each_atom": {"HSE06": 0.002, "DD-PBE0": 0.001, "r²SCAN": 0.002, "PBEsol": 0.002}, "spin_in_its_sphere_in_HSE06": {"p": 0.001}, "isotropic_a_MHz": {"HSE06": 0.88, "DD-PBE0": 0.7, "r²SCAN": 1.22, "PBEsol": 1.55}, "core's_part_of_a_in_HSE06_MHz": -0.03, "axial_b_MHz": {"HSE06": 0.09, "DD-PBE0": 0.09, "r²SCAN": 0.1, "PBEsol": 0.08}, "principal_values_in_HSE06_MHz": [1.05, 0.8, 0.78], "axis_of_b_in_HSE06": "0.86 0.03 0.50", "quadrupole_coupling_eQVzz/h_MHz": {"HSE06": 1.29, "DD-PBE0": 1.31, "r²SCAN": 1.18, "PBEsol": 1.18}, "η_in_HSE06": 0.25}, {"nucleus": "²⁹Si", "count": 1, "role": "the one with the most spin in HSE06", "place_Å": "-3.39 -0.77 -0.68", "neighbours": "4 O at 1.66 to 1.74 Å", "spin_on_each_atom": {"HSE06": 0.504, "DD-PBE0": 0.518, "r²SCAN": 0.496, "PBEsol": 0.451}, "spin_in_its_sphere_in_HSE06": {"s": 0.101, "p": 0.101, "d": 0.028}, "isotropic_a_MHz": {"HSE06": -969, "DD-PBE0": -986, "r²SCAN": -953, "PBEsol": -889}, "axial_b_MHz": {"HSE06": -38.1, "DD-PBE0": -40.3, "r²SCAN": -37.9, "PBEsol": -32.3}, "principal_values_in_HSE06_MHz": [-1045, -935, -927], "axis_of_b_in_HSE06": "0.21 -0.04 0.98"}, {"nucleus": "¹⁷O", "count": 1, "place_Å": "-2.04 0.09 -1.35", "from_the_nearest_atom_with_the_most_spin_Å": 1.74, "neighbours": "2 Si at 1.60 to 1.74 Å and 1 Li at 1.85 Å", "spin_on_each_atom": {"HSE06": 0.119, "DD-PBE0": 0.12, "r²SCAN": 0.117, "PBEsol": 0.113}, "spin_in_its_sphere_in_HSE06": {"s": 0.018, "p": 0.06}, "isotropic_a_MHz": {"HSE06": -174, "DD-PBE0": -176, "r²SCAN": -177, "PBEsol": -168}, "core's_part_of_a_in_HSE06_MHz": 7.99, "axial_b_MHz": {"HSE06": -13.7, "DD-PBE0": -14.2, "r²SCAN": -13.9, "PBEsol": -12.5}, "principal_values_in_HSE06_MHz": [-201, -161, -159], "axis_of_b_in_HSE06": "0.84 0.47 0.27", "quadrupole_coupling_eQVzz/h_MHz": {"HSE06": -4.81, "DD-PBE0": -4.87, "r²SCAN": -4.6, "PBEsol": -4.61}, "η_in_HSE06": 0.45}, {"nucleus": "¹⁷O", "count": 1, "place_Å": "-4.32 -2.20 -0.72", "from_the_nearest_atom_with_the_most_spin_Å": 1.71, "neighbours": "2 Si at 1.62 to 1.71 Å", "spin_on_each_atom": {"HSE06": 0.151, "DD-PBE0": 0.152, "r²SCAN": 0.149, "PBEsol": 0.144}, "spin_in_its_sphere_in_HSE06": {"s": 0.013, "p": 0.101}, "isotropic_a_MHz": {"HSE06": -122, "DD-PBE0": -126, "r²SCAN": -126, "PBEsol": -116}, "core's_part_of_a_in_HSE06_MHz": 17.2, "axial_b_MHz": {"HSE06": -23.6, "DD-PBE0": -24.1, "r²SCAN": -23.5, "PBEsol": -21.4}, "principal_values_in_HSE06_MHz": [-169, -99.6, -97.2], "axis_of_b_in_HSE06": "0.39 0.71 -0.58", "quadrupole_coupling_eQVzz/h_MHz": {"HSE06": -3.88, "DD-PBE0": -3.99, "r²SCAN": -3.57, "PBEsol": -3.56}, "η_in_HSE06": 0.79}, {"nucleus": "¹⁷O", "count": 1, "place_Å": "-4.23 0.34 0.23", "from_the_nearest_atom_with_the_most_spin_Å": 1.66, "neighbours": "2 Si at 1.60 to 1.66 Å", "spin_on_each_atom": {"HSE06": 0.034, "DD-PBE0": 0.034, "r²SCAN": 0.034, "PBEsol": 0.035}, "spin_in_its_sphere_in_HSE06": {"s": 0.008, "p": 0.013}, "isotropic_a_MHz": {"HSE06": -74.4, "DD-PBE0": -71.1, "r²SCAN": -77.5, "PBEsol": -79.8}, "core's_part_of_a_in_HSE06_MHz": 0.96, "axial_b_MHz": {"HSE06": -3.24, "DD-PBE0": -3.36, "r²SCAN": -3.26, "PBEsol": -2.91}, "principal_values_in_HSE06_MHz": [-80.9, -71.4, -71.0], "axis_of_b_in_HSE06": "-0.15 0.28 0.95", "quadrupole_coupling_eQVzz/h_MHz": {"HSE06": -5.86, "DD-PBE0": -5.94, "r²SCAN": -5.62, "PBEsol": -5.63}, "η_in_HSE06": 0.12}, {"nucleus": "²⁹Si", "count": 1, "place_Å": "-4.23 1.51 1.33", "from_the_nearest_atom_with_the_most_spin_Å": 3.14, "neighbours": "4 O at 1.60 to 1.62 Å", "spin_on_each_atom": {"HSE06": 0.007, "DD-PBE0": 0.006, "r²SCAN": 0.007, "PBEsol": 0.008}, "spin_in_its_sphere_in_HSE06": {"s": 0.003, "p": 0.003, "d": 0.001}, "isotropic_a_MHz": {"HSE06": -29.2, "DD-PBE0": -25.2, "r²SCAN": -31.0, "PBEsol": -36.7}, "axial_b_MHz": {"HSE06": -1.34, "DD-PBE0": -1.33, "r²SCAN": -1.32, "PBEsol": -1.26}, "principal_values_in_HSE06_MHz": [-31.8, -27.9, -27.8], "axis_of_b_in_HSE06": "-0.03 0.91 0.41"}, {"nucleus": "¹⁷O", "count": 1, "place_Å": "-2.87 -3.21 -2.82", "from_the_nearest_atom_with_the_most_spin_Å": 3.29, "neighbours": "2 Si at 1.61 to 1.63 Å", "spin_on_each_atom": {"HSE06": 0.028, "DD-PBE0": 0.028, "r²SCAN": 0.028, "PBEsol": 0.03}, "spin_in_its_sphere_in_HSE06": {"s": 0.002, "p": 0.008}, "isotropic_a_MHz": {"HSE06": -16.8, "DD-PBE0": -14.9, "r²SCAN": -18.6, "PBEsol": -22.7}, "core's_part_of_a_in_HSE06_MHz": 1.28, "axial_b_MHz": {"HSE06": -2.24, "DD-PBE0": -2.27, "r²SCAN": -2.41, "PBEsol": -2.13}, "principal_values_in_HSE06_MHz": [-21.3, -14.6, -14.5], "axis_of_b_in_HSE06": "-0.12 0.91 0.39", "quadrupole_coupling_eQVzz/h_MHz": {"HSE06": -5.62, "DD-PBE0": -5.71, "r²SCAN": -5.37, "PBEsol": -5.32}, "η_in_HSE06": 0.16}], "agreement_between_methods": {"about": "Each is against HSE06. The overlap is 1 − Σ|s − s′|/Σ(|s| + |s′|) over all atoms, and is 1 where their spins are the same. The counts and the mean are over the shells above that have a principal value of 5 MHz or more in HSE06, and the mean is of the changes' sizes, in the principal value whose axis lies nearest to that of HSE06's largest.", "DD-PBE0": {"overlap_of_the_atoms'_spins": 0.98, "shells_with_the_same_sign_of_a": "6 of 6", "same_strongest_shell": true, "mean_change_in_the_largest_principal_value_percent": 5}, "r²SCAN": {"overlap_of_the_atoms'_spins": 0.99, "shells_with_the_same_sign_of_a": "6 of 6", "same_strongest_shell": true, "mean_change_in_the_largest_principal_value_percent": 4}, "PBEsol": {"overlap_of_the_atoms'_spins": 0.93, "shells_with_the_same_sign_of_a": "6 of 6", "same_strongest_shell": true, "mean_change_in_the_largest_principal_value_percent": 12}}, "host_crystal": {"space_group": "P3_221", "primitive_cell_Å": ["4.9192 0.0000 0.0000", "-2.4596 4.2602 0.0000", "0.0000 0.0000 5.4160"], "supercell_matrix": [[-2, 1, 0], [-2, -3, 0], [2, 1, 2]], "nearest_image_Å": 13}, "run_times": ["a rough start in PBEsol or PBEsol+U, an HSE06 relaxation, and the couplings in HSE06 and then in the three other methods, in VASP (145 atoms): 3,775 s on 16 vCPUs (AMD EPYC)."]}